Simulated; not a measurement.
{"property": "capture of carriers at a defect's level", "host": "bixbyite Y₂O₃", "formula": "Y2O3", "space_group": "Ia-3", "defect": "Sn on a site of Y", "symbol": "Sn_Y", "level": "(+1/0)", "lies_on": "site 1 of Y's 2 kinds (6 O at a mean 2.28 Å in the crystal)", "series": ["Capture at the levels of Sn_Y in bixbyite Y₂O₃", "Capture at the (+1/0) level of Sn_Y in bixbyite Y₂O₃, alone and with a neighbouring defect", "Capture at the (+1/0) level of defects on a site of Y in bixbyite Y₂O₃", "Capture at the (+1/0) level of Sn on a cation's site, in several hosts"], "method": "Every value is calculated by DFT, and not measured, in our plane-wave PAW DFT code. Each is under its method's name: the screened hybrid HSE06; DD-r²SCAN, which is r²SCAN with a share of 1/ε∞ = 0.267 of unscreened exact exchange; the middle-range hybrid HISS; or plain r²SCAN, whose gap is too narrow. The cell has 160 sites, on r²SCAN's lattice, with one mean-value k-point and smooth cutoffs centred on 510 eV (HSE06 and HISS) and 540 eV (DD-r²SCAN and r²SCAN). Each charge's start came from a search of many sites, shapes and spins in r²SCAN and HSE06. HSE06 relaxed those starts. To find two states that a downhill path joins, one charge's structure is then given the other charge and relaxed. Each method relaxed both states at those spins, and followed each along the line through the minima, with closed shells kept unpolarised. Lower electronic states were searched for at both minima's structures, and not at the other points. The points take a looser SCF tolerance than the default, which moved a test's energy by under 0.2 meV. Where the carrier leaves its orbital on the defect, the difference of the two curves is extended as a straight line. Levels have Kumagai and Oba's correction (Phys. Rev. B 89, 195205), and count from that method's own band edges. The ions beyond the cell are added, as a second vibration that a point charge displaces, to the relaxation energies, Huang–Rhys factors, light, barriers and cross-sections. Cross-sections follow Alkauskas, Yan and Van de Walle (Phys. Rev. B 90, 075202), on each method's anharmonic curves. All take HSE06's electron–phonon coupling with the bands within 26 meV of the edge, uncorrected for the cell's charge, and a point charge's Sommerfeld factor at HSE06's harmonic mean mass. That analysis is by our own code. There is no spin–orbit coupling, dispersion term, vibrational entropy or narrowing of the gap by vibrations.", "lab_check": {"result": "This kind missed most of the marks that were set before it was compared with measurements. Only its levels passed. The figures are HSE06's, mostly for Si, Ge and GaN, and no gate oxide or silicon nitride was checked.", "levels": "Passed in HSE06 and DD-r²SCAN, and missed in the other two. 55 of 57 were found, and missed by 0.13 eV on average (10% of the gap), and by up to 0.67. DD-r²SCAN's missed by 0.13, HISS's by 0.18 and r²SCAN's by 0.28. Differences within a host missed by 0.14 eV, which is 90% of their mean size, though those over 0.2 eV had the right sign in 93% of pairs. The only three in oxides (Ga₂O₃ and ZnO) were all about 0.4 eV too shallow (34 to 71% of their depth). HSE06's gaps of GaN and AlN are 8% too narrow, and the other hybrids' 5 to 16% too wide. Oxides' gaps may be further off.", "relaxation_energies": "Missed. 20 were too large by 0.17 eV on average (53% of the measured mean), as an offset and not a factor, and the other hybrids' were larger still. In GaN about 0.07 eV of that comes from how the measured ones are defined. Changes within a host were good to 28%, and those over 0.1 eV had the right sign in 96% of pairs. Ten phonon energies were 37% too low, largely as they leave out the ions beyond the cell.", "light": "Missed. All 16 energies were too low, by 0.45 eV on average (17%; DD-r²SCAN's missed by 12% and HISS's by 11%) and by up to 1.3 in ZnO, though changes over 0.2 eV within a host all had the right sign. Ten widths in GaN were within 11% on average, but their order was unreliable.", "cross_sections": "Missed badly. 30 of 44 got a value. The 16 that release under three times their relaxation energy were off by a median factor of 10, and by up to 10⁵. The other 14 were off by a median factor of about 6,000, and by up to 10¹⁰ or more, nearly all too low, as were all 7 at attractive centres.", "barriers": "Missed. The cross-sections' own had a value for only 11, which missed by 0.02 eV on average, or as much as their size. Of the 16 classical barriers on the curves, 8 were under 0.1 eV, and the rest were 0.12 to 2.3 eV. So a high barrier or a small cross-section here doesn't show that the real capture is slow."}, "known_error": "A random sample, of 69 levels of 25 defects, was repeated in HSE06 in a cell about twice as large, at one k-point. In gaps over 2 eV the levels moved by 0.3% of the gap on average, the relaxation energies by 1.5% of their mean and the barriers by 5% of theirs. In narrower gaps those were 1.3%, 7% and 27%, the last mostly in a few cases. Cross-sections typically moved under twofold, but at worst by over 10⁵ (in Ge). By the later, fuller set of those repeats, about one in nine distances between the minima, and one in seven Huang–Rhys factors, moved by 10% or more. Searching 26 crossings in all coordinates changed their barriers by about 20% of their mean, and lowered 5 by over 0.1 eV. In a small cell, VASP's HSE06 repeated 172 sums of the two relaxation energies to 0.3% of their mean in the wider gaps, and to 0.5% in the narrower. In one more it ended in another electronic state, and was 55% higher. A barrier that rests on an extended curve is rough. Searching 47 defects again, with three times the random moves, found a state that was over 0.1 eV lower at 5 of their 154 stable charges (3%), all in oxides.", "definitions": "Q is the mass-weighted distance along the straight line from the higher charge's minimum (x = 0) to the lower's (x = 1). A charge's relaxation energy is its energy at the other's structure above its own minimum. Its phonon energy is from the cell's curvature along Q about that minimum, and its Huang–Rhys factor counts the phonons in its relaxation. A barrier on the curves is the least classical energy at which the two states meet, with the carrier at its band's edge. Tunnelling or a crossing off the line can make a real activation energy far lower, and a repulsive centre's field adds to it. Marcus's is (released − λ)²/4λ, for the mean relaxation energy λ, where the two are within twofold. A capture is inverted if it releases more than the final charge's relaxation energy. Light's energies are vertical ones, between the level and that band's edge. They're given where they lie in the gap and both charges keep the carrier on the defect, and don't show that it glows. A width is at half height, for a Gaussian. It takes one vibration along the line for all those in the cell, and so is narrower than they would give wherever soft and stiff ones both take part. A cross-section is for direct capture by many phonons alone, into one final structure, and is the coefficient over √(3kT/m), with the density-of-states mass. It leaves out capture through excited or hydrogen-like states, other vibrations, Auger capture and light, so a real one can be far larger. The carrier is taken to be in its band, though many oxides trap holes by themselves. A host's atom between the sites, with an empty site beside it, has sometimes just swung aside by about 1 Å, with its bonds whole. A small v is a vacancy.", "notes_with_values_in_HSE06_unless_they_name_another_method": ["In this host HSE06 traps a hole with no defect, about 0.13 eV from its band's edge. So a defect binds one only by as much as its level is deeper than that.", "Some of these results are doubtful; see the notes after them."], "band_gap_eV": {"HSE06": 5.66, "DD-r²SCAN": 6.82, "HISS": 6.42, "r²SCAN": 4.67}, "level_above_valence_band_eV": {"HSE06": 4.47, "DD-r²SCAN": 5.38, "HISS": 5.33, "r²SCAN": 3.72}, "distance_between_the_minima_u½Å": {"HSE06": 2.03, "DD-r²SCAN": 2.58, "HISS": 2.07, "r²SCAN": 1.94}, "longest_move_of_an_atom_Å": {"HSE06": 0.18, "DD-r²SCAN": 0.31, "HISS": 0.18, "r²SCAN": 0.17}, "part_of_each_relaxation_energy_from_ions_beyond_the_cell_eV": 0.29, "states": [{"charge": 1, "net_spin_μB": 0, "structure_in_HSE06": "One Sn lies on a 6-fold site of Y, with 6 O at 2.11 to 2.12 Å.", "relaxation_energy_eV": {"HSE06": 1.57, "DD-r²SCAN": 1.91, "HISS": 1.73, "r²SCAN": 1.41}, "phonon_energy_meV": {"HSE06": 56, "DD-r²SCAN": 52, "HISS": 58, "r²SCAN": 55}, "Huang_Rhys_factor": {"HSE06": 27.0, "DD-r²SCAN": 35.0, "HISS": 29.0, "r²SCAN": 24.0}}, {"charge": 0, "net_spin_μB": 1, "structure_in_HSE06": "One Sn lies on a 6-fold site of Y, with 6 O at 2.28 Å.", "relaxation_is_a_rough_one_from_an_extended_curve_in": "HSE06, DD-r²SCAN, HISS and r²SCAN", "relaxation_energy_eV": {"HSE06": 1.09, "DD-r²SCAN": 1.16, "HISS": 1.12, "r²SCAN": 0.92}, "phonon_energy_meV": {"HSE06": 44, "DD-r²SCAN": 38, "HISS": 45, "r²SCAN": 41}, "Huang_Rhys_factor": {"HSE06": 22.0, "DD-r²SCAN": 27.0, "HISS": 22.0, "r²SCAN": 19.0}}], "electron_capture": {"reaction": "Sn_Y(+1) + e⁻ → Sn_Y(0)", "centre": "attractive", "energy_released_eV": {"HSE06": 1.19, "DD-r²SCAN": 1.44, "HISS": 1.1, "r²SCAN": 0.95}, "barrier_rests_on_an_extended_curve_in": "HSE06, DD-r²SCAN, HISS and r²SCAN", "barrier_on_the_curves_eV": {"HSE06": 0.0, "DD-r²SCAN": 0.03, "HISS": 0.0, "r²SCAN": 0.0}, "Marcus's_barrier_eV": {"HSE06": 0.0, "DD-r²SCAN": 0.0, "HISS": 0.02, "r²SCAN": 0.01}, "absorbed_light_that_frees_the_carrier_eV": {"HSE06": 2.76, "DD-r²SCAN": 3.34, "HISS": 2.83, "r²SCAN": 2.37}, "doubts_on_the_cross_section": "A value over 8.2e-14 cm² passes what s-wave scattering allows at 300 K, so it only shows that the capture is very fast.", "direct_multiphonon_cross_section_at_300_K_cm²": {"HSE06": 3.8e-12, "DD-r²SCAN": 3.6e-12, "HISS": 4.2e-12, "r²SCAN": 3.9e-12}, "its_range_among_the_hybrids_in_decades": 0.1, "in_HSE06": {"coupling_eV_per_u½Å": 0.21, "coupling_taken_at": "Sn_Y(0)", "Sommerfeld_factor_at_300_K": 9.2, "coefficient_at_300_K_cm³_per_s": 6.2e-05, "cross_section_cm²": {"150 K": 8e-12, "450 K": 2.3e-12}, "its_activation_energy_near_300_K_eV": -0.03}}, "hole_capture": {"reaction": "Sn_Y(0) + h⁺ → Sn_Y(+1)", "centre": "neutral", "energy_released_eV": {"HSE06": 4.47, "DD-r²SCAN": 5.38, "HISS": 5.33, "r²SCAN": 3.72}, "Marcus's_barrier_eV": {"HSE06": 1.85, "DD-r²SCAN": 2.42, "HISS": "over 2.5", "r²SCAN": 1.4}, "emitted_light_eV": {"HSE06": 2.9, "DD-r²SCAN": 3.47, "HISS": 3.59, "r²SCAN": 2.3}, "its_width_at_0_K_eV": {"HSE06": 0.69, "DD-r²SCAN": 0.7, "HISS": 0.73, "r²SCAN": 0.66}, "doubts_on_the_cross_section": "The coupling along the line is very weak, as it is where symmetry forbids it, so other vibrations, or a band just past the edge, may carry the capture.", "direct_multiphonon_cross_section_at_300_K_cm²": {"HSE06": "under 1e-24", "DD-r²SCAN": "under 1e-24", "HISS": "under 1e-24", "r²SCAN": "under 1e-24"}, "in_HSE06": {"coupling_eV_per_u½Å": 0.0038, "coupling_taken_at": "Sn_Y(0)", "Sommerfeld_factor_at_300_K": 1.0}}, "agreement_between_methods": {"the_level_lies": {"in the gap's upper half": "HSE06, DD-r²SCAN, HISS and r²SCAN"}, "the_lower_barrier_on_the_curves_is": {"the electron's": "HSE06, DD-r²SCAN, HISS and r²SCAN"}, "the_electron's_capture_is": {"inverted": "HSE06, DD-r²SCAN and r²SCAN", "not inverted": "HISS"}, "the_hole's_capture_is": {"inverted": "HSE06, DD-r²SCAN, HISS and r²SCAN"}, "range_of_λ_among_the_hybrids_as_percent_of_its_mean": 14}, "atoms_in_HSE06": {"orbital_that_takes_the_carrier": "By Löwdin's projections at x = 0.5 and one k-point, which can make like atoms differ, it has 35% on Sn1 (mostly s), and 3% on the half of the atoms that is furthest from the defect.", "bonds_and_near_distances_that_change_most_Å_from_+1_to_0": ["O5–Sn1 2.115 → 2.276", "O3–Sn1 2.115 → 2.276", "O1–Sn1 2.115 → 2.276", "O4–Sn1 2.115 → 2.276", "O2–Sn1 2.115 → 2.275", "O6–Sn1 2.115 → 2.275"], "columns": "atom | place at x = 0, in Å from the defect's middle | move to x = 1, in Å | moments at x = 0 and 1, in μB | Bader charges likewise", "nearest_atoms": ["Sn1 | 0.00 0.00 0.00 | 0.00 0.00 0.00 | 0.00 0.33 | 2.53 1.97"]}, "curves_in_HSE06": {"columns": "x | Q in u½Å | the cell's energy in eV above its own minimum, of Sn_Y(+1) | of Sn_Y(0). Brackets mark a point that the curve leaves out, as one charge's electrons are changing their state there or before it, and a dash one that wasn't obtained.", "points": ["-1.17 | -2.38 | 2.625 | –", "-0.89 | -1.80 | 1.422 | (2.512)", "-0.60 | -1.22 | 0.620 | (1.674)", "-0.31 | -0.64 | 0.159 | (1.120)", "0.00 | 0.00 | 0.000 | (0.723)", "0.25 | 0.51 | 0.091 | 0.457", "0.50 | 1.02 | 0.349 | 0.222", "0.75 | 1.52 | 0.751 | 0.058", "1.00 | 2.03 | 1.278 | 0.000", "1.39 | 2.82 | 2.306 | 0.145", "1.79 | 3.64 | 3.586 | 0.590", "2.24 | 4.55 | 5.154 | 1.378", "2.74 | 5.56 | 6.966 | 2.567"]}, "host_crystal": {"primitive_cell_Å": ["5.3045 5.3045 5.3045", "5.3045 -5.3045 -5.3045", "-5.3045 5.3045 -5.3045"], "supercell_matrix": [[-1, 1, 0], [0, -1, 1], [1, 2, 1]], "nearest_image_Å": 15, "means_over_directions_in_r²SCAN": {"optical_permittivity": 3.75, "static_permittivity": 12.8, "mean_longitudinal_optical_phonon_meV": 74}, "masses_of_one_band_and_valley_in_HSE06": {"electron": {"density_of_states": 0.52, "harmonic_mean": 0.52}, "hole": {"density_of_states": 2.9, "harmonic_mean": 2.5}}}, "notes_on_the_results": {"notes_with_values_in_HSE06_unless_they_name_another_method": ["Sn_Y(0) is never the lowest charge (a negative U), by at least 0.47 eV: +1 and -1 are equal at 4.00 eV from the valence band's edge."]}, "run_times": ["HSE06 relaxation and search for lower electronic states in our DFT code, 3 runs (160 atoms): 32 to 39 s each on one H100.", "HSE06 in our DFT code: both charges' relaxations, the points of both curves, and the searches for lower electronic states (160 atoms): 214 s on one H100.", "HSE06 relaxation of the perfect supercell, and band edges in the primitive cell, in our DFT code (160 atoms): 20 s on one H200.", "HSE06 electron–phonon couplings with the band edges in our DFT code (160 atoms): 294 s on one H100.", "DD-r²SCAN in our DFT code: both charges' relaxations, the points of both curves, and the searches for lower electronic states (160 atoms): 322 s on one H100.", "DD-r²SCAN relaxation of the perfect supercell, and band edges in the primitive cell, in our DFT code (160 atoms): 20 s on one H200.", "HISS in our DFT code: both charges' relaxations, the points of both curves, and the searches for lower electronic states (160 atoms): 262 s on one H100.", "HISS relaxation of the perfect supercell, and band edges in the primitive cell, in our DFT code (160 atoms): 37 s on one H200.", "r²SCAN in our DFT code: both charges' relaxations, the points of both curves, and the searches for lower electronic states (160 atoms): 1,015 s on 32 vCPUs (AMD EPYC 9755).", "r²SCAN relaxation of the perfect supercell, and band edges in the primitive cell, in our DFT code (160 atoms): 18 s on 32 vCPUs (AMD EPYC)."]}